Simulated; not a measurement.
{"formula": "Ca2Rh2Al", "space_group": "C2/c", "property": "relaxed structure and formation energy", "method": {"name": "r²SCAN", "program": "dft", "known_error": "On alloys and other crystals with few anions or none in our tests, it missed measured formation enthalpies by 0.05 eV per atom and volumes by 1.5% on average. Its competing phases and elements may have used any of our builds. Put on one zero, their energies agreed within 0.13 meV per atom in nine of ten, but about one magnetic run in fifty ended in another state."}, "notes": ["A learned potential took the relaxation's first steps, and DFT finished it. No distortion of lower symmetry was looked for, except any that an order of spins or orbitals brings, so the crystal may be unstable against one.", "The hull is built from a list of measured and predicted phases of these elements, in the same method. Most of those were relaxed by a learned potential and then loosely by DFT, which in a few left the potential's cell as it was.", "In our tests the cohesive energies of 22 transition metals missed by 0.4 eV per atom on average, and a compound carries its elements' errors in proportion.", "The states at the Fermi level are averaged over about 0.1 eV.", "The formation energy is relative to fcc Ca, fcc Rh and fcc Al."], "structure": {"cell": {"a": 10.093, "b": 5.702, "c": 7.37, "beta": 102.21}, "sites": [["Ca", "8f", 0.1471, 0.1322, 0.1436], ["Rh", "8f", 0.1337, 0.3605, 0.5099], ["Al", "4e", 0, 0.5861, 0.25]], "relaxed_in": "r²SCAN", "before_relaxation": {"source": "a calculated one from the Alexandria database", "space_group": "C2/c", "cell": {"a": 10.183, "b": 5.724, "c": 7.406, "beta": 102.13}, "sites": [["Ca", "8f", 0.1471, 0.1318, 0.1439], ["Rh", "8f", 0.1334, 0.3615, 0.5093], ["Al", "4e", 0, 0.5892, 0.25]]}}, "values": {"formation_energy_eV_per_atom": -0.665, "energy_above_hull_meV_per_atom": 10, "cohesive_energy_eV_per_atom": 4.39, "band_gap_eV": 0.0, "states_at_fermi_level_per_eV_per_atom": 0.39, "unenhanced_sommerfeld_coefficient_mJ_per_K2_per_mol_of_atoms": 0.91, "density_g_per_cm3": 5.01, "volume_Å3_per_atom": 20.73, "magnetic_order": "none", "dimensions_of_bonding": 3, "is_polar": false, "nearest_neighbours_Å": {"Rh–Al": 2.46, "Ca–Rh": 2.97}, "neighbours": {"Ca": "6 Rh at 2.97 to 3.11 Å, 4 Al at 3.16 to 3.61 Å and 5 Ca at 3.53 to 3.68 Å", "Rh": "2 Al at 2.46 Å, 2 Rh at 2.69 and 3.11 Å and 6 Ca at 2.97 to 3.11 Å", "Al": "4 Rh at 2.46 Å and 8 Ca at 3.16 to 3.61 Å"}, "shortest_distances_of_other_pairs_Å": {"Al–Al": 3.81}, "lowest_mixture_of_other_formulas": [{"formula": "Ca5Rh2", "space_group": "C2/c", "share_of_atoms": 0.525, "formation_energy_eV_per_atom": -0.333, "structure_is_from": "Alexandria"}, {"formula": "RhAl", "space_group": "Pm-3m", "share_of_atoms": 0.4, "formation_energy_eV_per_atom": -1.167, "structure_is_from": "the Materials Project"}, {"formula": "CaRh2", "space_group": "P6_3/mmc", "share_of_atoms": 0.075, "formation_energy_eV_per_atom": -0.448, "structure_is_by_analogy": true}], "energy_above_that_mixture_meV_per_atom": 10}, "notes_on_the_results": {"notes": ["Another structure of this formula, one from Alexandria in space group Immm, lies 4 meV per atom below the crystal, which counts as a tie, and its volume is about 2% smaller.", "No lower state came from starting with parallel spins."]}, "run_times": {"relaxation_and_ground_state": ["The learned potential PET-MAD, first guess at the structure, which DFT may not use (10 atoms): 13 s on 4 vCPUs (AMD EPYC).", "r²SCAN single point, 2 runs (10 atoms): 10 s (48 k-points, spin-polarised) and 10 s (144 k-points, light settings) on 4 vCPUs (AMD EPYC).", "r²SCAN single point, 3 runs (10 atoms): from 4 s (144 k-points, spin-polarised, light settings) to 17 s (480 k-points) on 16 vCPUs, summing to 27 s.", "r²SCAN relaxation (10 atoms, 200 k-points, 5 steps): 12 s on 16 vCPUs (AMD EPYC).", "r²SCAN single point with band energies (10 atoms, 240 k-points, bands at 297 k-points): 9 s on 16 vCPUs (AMD EPYC).", "Together these used 15 vCPU-minutes."]}}